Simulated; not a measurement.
{"formula": "Ca2Au2Ga", "space_group": "C2/m", "property": "electric field gradients and quadrupole couplings", "method": {"name": "r²SCAN", "program": "dft", "known_error": "These runs use's own PAW data, which differ from the ground state's."}, "notes": ["The gradients are for atoms at rest. Vzz is the tensor's principal value of largest size. A coupling is the size of eQVzz/h, for the isotope's tabulated quadrupole moment Q (Stone, IAEA, INDC(NDS)-0833, 2021). A site's number counts its element's sites in the structure's order.", "Spin–orbit coupling is left out, which can move the gradients at and beside Au. In our tests it moved some heavy elements' by next to nothing, and Bi's in Bi₂Se₃ by over half."], "caution": "Some of these results are doubtful; see the notes after them.", "structure": {"cell": {"a": 10.92, "b": 4.429, "c": 10.853, "beta": 117.61}, "sites": [["Ca", "4i", 0.005, 0, 0.3354], ["Ca", "4i", 0.1902, 0, 0.1092], ["Au", "4i", 0.3503, 0, 0.4312], ["Au", "4i", 0.4802, 0, 0.1199], ["Ga", "4i", 0.2823, 0, 0.646]], "relaxed_in": "r²SCAN", "starting_structure": "a calculated one from the Alexandria database"}, "values": {"sites": {"Ca1": {"Vzz_1e21_V_per_m2": 1.65, "asymmetry": 0.62, "isotope": "43Ca", "quadrupole_coupling_size_MHz": 1.63, "highest_NQR_line_MHz": 0.335}, "Ca2": {"Vzz_1e21_V_per_m2": -1.05, "asymmetry": 0.05, "isotope": "43Ca", "quadrupole_coupling_size_MHz": 1.04, "highest_NQR_line_MHz": 0.222}, "Au1": {"Vzz_1e21_V_per_m2": 16.1, "asymmetry": 0.67, "Vzz_axis": "towards a neighbouring Ga", "isotope": "197Au", "quadrupole_coupling_size_MHz": 213, "highest_NQR_line_MHz": 114}, "Au2": {"Vzz_1e21_V_per_m2": -19.5, "asymmetry": 0.6, "Vzz_axis": "at 17° to its shortest bond (to Ga)", "isotope": "197Au", "quadrupole_coupling_size_MHz": 257, "highest_NQR_line_MHz": 136}, "Ga": {"Vzz_1e21_V_per_m2": 6.41, "asymmetry": 0.24, "isotope": "69Ga", "quadrupole_coupling_size_MHz": 26.5, "highest_NQR_line_MHz": 13.4}}}, "ground_state": {"method": "r²SCAN", "program": "dft", "energy_above_hull_meV_per_atom": 49, "magnetic_order": "none"}, "notes_on_the_results": {"notes": ["By Löwdin's projections in the DFT code, Au1's d orbitals hold 9.61 electrons, and dxy + dx²−y² − (dxz + dyz)/2 − dz² is −0.01, with z along the axis of Vzz; Au2's d orbitals hold 9.68 electrons, and dxy + dx²−y² − (dxz + dyz)/2 − dz² is +0.03, with z along the axis of Vzz. These counts move charge from anions to cations, so they compare only between sites with like neighbours, and to about 0.03 electron. A positive imbalance makes Vzz more positive, but uneven p orbitals, which aren't counted, often outweigh it.", "The gradient at Au1 and Au2 is less sure than the known error says. Those of linear gold(I) were 11 to 38% too small, and those of square-planar gold(III) up to 1.9 mm/s off, most of all where the measured one is near zero.", "At Ca1, Ca2 and Ga, a coarser mesh of k-points may change the gradient by up to a quarter, or by 0.04 × 10²¹ V/m² where it is small."]}, "run_times": {"this_property": ["r²SCAN single point with electric field gradients (10 atoms, 1,920 k-points): 80 s on 16 vCPUs (Intel Xeon).", "r²SCAN single point with electric field gradients on a coarser k-mesh as a check (10 atoms, 960 k-points): 3.7 min on 4 vCPUs (Intel Xeon).", "r²SCAN single point (10 atoms, 450 k-points): 21 s on 16 vCPUs (AMD EPYC).", "Together these used 42 vCPU-minutes."]}}